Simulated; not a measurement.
{"material": "Pt₅Ga₃ on ZnO(000-1)", "family": "contacts to zinc oxide and gallium oxide", "design": {"semiconductor": "ZnO", "face": "(000-1)", "contact": "Pt5Ga3"}, "name": "Pt₅Ga₃ on ZnO(000-1)", "semiconductor": "ZnO", "semiconductor_face": "(000-1)", "contact": "Pt5Ga3", "contact_structure": "relaxed from COD 1523253", "contact_space_group": "Cmmm", "spin": "none, so any magnetic order is left out", "terminating_element": null, "segregated_element": null, "method": "Periodic cells of alternating semiconductor and contact, each with two interfaces and its own orientation of the contact, which takes the strain. The learned potential PET-MAD chose each cell's endings and arrangement. Our DFT code then relaxed all but the semiconductor's middle in r²SCAN (PAW, 480 eV). A barrier joins r²SCAN's Fermi level to the bulk's HSE06 band edges through the electrostatic potential in that middle, with spin–orbit coupling in the valence edge. It is the named face's, and the interface energy is the mean of that face's and the opposite one's. The interface energy is against the bulk semiconductor and the strained contact, whose strain energy is the learned potential's, at the chemical potentials given, which are in the middle of any range that is left free, and against the pure element for any added atoms. That with no reservoir has each cell at the potentials that favour it least, of those that the two crystals allow. A relaxation has settled once its forces are under 0.12 eV/Å and the next step promises under 0.03 eV, or once they are under 0.35 eV/Å and two steps have gained under 0.03 eV.", "check_against_measurements": {"summary": "This method failed its comparison with measurements on such contacts. Against published electron barriers of 28 contacts on ZnO and β-Ga₂O₃, it was 0.57 eV off (root mean square), and 0.28 eV too low on average. The difference between two contacts was 0.75 eV off, which is worse than the 0.25 eV of predicting none, as it makes barriers vary with the metal far more than measured ones do. Compounds and interface energies are unchecked. That comparison came before the search was made to favour stoichiometric faces, and a rerun of most of its cases was still worse than predicting none. The calculated gaps of ZnO and β-Ga₂O₃ are only 2.50 and 4.19 eV, against a measured 3.35 (as quoted in Allen's thesis, University of Canterbury, 2008) and 4.88 (as quoted by Mock et al., Physical Review B 96, 245205, 2017), so hole barriers are probably too low. So these values are this method's, and aren't known to be a real contact's.", "properties": {}}, "notes": ["with one cell, the barrier is that of the arrangement found, and another search could give a different one", "on this polar face the barrier is rough, as the potential's slope in the semiconductor's middle is followed in a straight line to the face", "every interface is clean and at 0 K; the search lets the outer 3 to 4 Å of each crystal mix, which for a reactive metal can take up most or all of the contact, as that may be only 11 Å thick", "the search is short and can miss the lowest arrangement, and the barriers have no image lowering or band bending", "the k-mesh is shifted to leave out the zone's centre, so states at a band's very edge aren't sampled; a negative barrier means that the Fermi level lies in the band, and its size is rough", "VASP supplied the band edges' small steps from the k-mesh to the true extrema, and the spin–orbit shift", "in choosing the cells, any more or less O than a stoichiometric face has was priced at whichever end of the semiconductor's range of chemical potentials favours it least", "the search could add or remove outer atoms, so the element that meets the contact needn't be the one that usually ends this face"], "caution": "Some of these results are doubtful; see the notes after them.", "electron_barrier_eV": 0.36, "hole_barrier_eV": 2.14, "hse06_band_gap_eV": 2.5, "interface_energy_J_per_m2": 1.01, "interface_energy_with_no_reservoir_J_per_m2": 1.28, "values_are": "means over the cells", "cells_without_a_result": 0, "barrier_standard_error_eV": 0.27, "barrier_standard_error_is": "from the 0.27 eV by which such a contact's cells usually scatter", "chemical_potentials_against_the_elements_eV": {"Zn": -1.64, "O": -1.64, "Pt": -0.47, "Ga": -0.78}, "cells": [{"contact_face": "(111)", "contact_strains_percent": [3.4, -5.2], "area_angstrom2": 36.3, "formula": "Ga13O36Pt19Zn36", "electron_barrier_eV": 0.36, "hole_barrier_eV": 2.14, "interface_energy_J_per_m2": 1.01, "rough_electron_barrier_at_the_opposite_face_eV": -0.23, "k_mesh": [6, 4, 1], "largest_force_eV_per_angstrom": 0.023, "relaxation_settled": true, "thickest_mixed_layer_angstrom": 1.5, "contact_atoms": 32, "contact_atoms_over_3.6_angstrom_from_the_semiconductors": 19, "structure_from_the_learned_potential": {"lattice_angstrom": [[4.858, 2.805, 0.0], [-3.239, 5.61, 0.0], [-0.2, 0.473, 37.193]], "species": ["Ga", "Ga", "Pt", "Ga", "Pt", "Pt", "Pt", "Zn", "Ga", "Zn", "Zn", "O", "O", "O", "Zn", "O", "Zn", "Zn", "O", "Zn", "O", "O", "O", "Zn", "Zn", "Zn", "Zn", "Zn", "O", "O", "O", "O", "Zn", "Zn", "Zn", "Zn", "O", "O", "O", "O", "Zn", "Zn", "Zn", "Zn", "O", "O", "O", "O", "Zn", "Zn", "Zn", "Zn", "O", "O", "O", "O", "Zn", "Zn", "Zn", "Zn", "O", "O", "O", "O", "Zn", "Zn", "Zn", "Zn", "O", "O", "O", "O", "Zn", "Zn", "Zn", "Zn", "O", "O", "O", "O", "Ga", "Ga", "Pt", "Pt", "Ga", "Pt", "Pt", "Pt", "Ga", "Pt", "Ga", "Ga", "Pt", "Pt", "Pt", "Pt", "Ga", "Pt", "Ga", "Ga", "Pt", "Pt", "Pt", "Pt"], "cartesian_positions_angstrom": [[2.186, 5.613, -15.174], [-0.195, 1.414, -14.544], [2.002, 2.614, -14.115], [-1.051, 5.817, -13.679], [1.484, 7.676, -13.275], [1.127, 4.934, -12.951], [-1.094, 3.297, -13.101], [3.234, 3.778, -12.265], [-3.153, 5.445, -10.842], [0.005, 5.631, -10.783], [-1.687, 2.874, -10.635], [3.442, 3.678, -10.178], [-1.717, 6.548, -10.287], [1.586, 6.612, -9.939], [1.058, 2.735, -11.331], [-0.029, 3.778, -10.027], [1.612, 6.558, -7.953], [-1.63, 6.583, -8.21], [1.646, 2.807, -7.535], [0.016, 3.747, -8.069], [3.246, 5.581, -7.516], [1.644, 8.458, -7.512], [-0.049, 5.632, -7.513], [3.25, 3.72, -8.174], [-1.613, 2.794, -5.515], [-0.017, 5.617, -5.513], [0.005, 0.021, -5.52], [1.629, 2.806, -5.538], [1.621, 6.553, -4.932], [1.617, 0.948, -4.907], [3.239, 3.737, -4.911], [0.006, 3.742, -4.926], [1.619, 6.545, -2.929], [1.619, 0.935, -2.929], [3.239, 3.74, -2.929], [0.0, 3.74, -2.929], [-1.619, 2.805, -2.296], [0.0, 5.61, -2.296], [0.0, 0.0, -2.296], [1.619, 2.805, -2.296], [-1.619, 2.805, -0.316], [0.0, 5.61, -0.316], [0.0, 0.0, -0.316], [1.619, 2.805, -0.316], [1.619, 6.545, 0.316], [1.619, 0.935, 0.316], [3.239, 3.74, 0.316], [0.0, 3.74, 0.316], [1.619, 6.545, 2.296], [1.619, 0.935, 2.296], [3.239, 3.74, 2.296], [0.0, 3.74, 2.296], [-1.619, 2.805, 2.929], [0.0, 5.61, 2.929], [0.0, 0.0, 2.929], [1.619, 2.805, 2.929], [-1.626, 2.805, 4.901], [0.001, 5.608, 4.899], [0.002, -0.006, 4.904], [1.619, 2.794, 4.901], [1.615, 6.541, 5.553], [1.622, 0.928, 5.549], [3.237, 3.738, 5.528], [0.0, 3.738, 5.53], [0.011, 3.738, 7.491], [3.232, 3.736, 7.492], [1.602, 6.54, 7.526], [-1.612, 6.523, 7.521], [4.844, 2.804, 8.14], [1.618, 2.797, 8.135], [-1.612, 2.81, 8.131], [0.003, 5.584, 8.191], [3.281, 5.58, 10.076], [-0.01, 0.087, 10.113], [1.666, 2.733, 10.102], [-0.055, 5.562, 10.172], [-1.624, 6.52, 10.732], [3.206, 3.754, 10.72], [1.625, 6.546, 10.676], [0.024, 3.679, 10.851], [1.855, 6.782, 12.499], [0.375, 3.354, 12.735], [2.808, 4.171, 12.914], [0.602, 0.752, 13.23], [2.727, 1.833, 13.738], [0.909, 5.43, 14.402], [-1.42, 3.978, 14.368], [0.631, 2.565, 15.468], [3.035, 4.338, 15.459], [-0.069, 7.375, 16.206], [-2.662, 5.721, 15.736], [-0.038, 4.752, 16.762], [2.338, 6.358, 17.03], [1.968, 3.538, 17.834], [-0.445, 2.07, 18.002], [-1.539, 6.092, 18.316], [4.058, 2.393, 18.772], [0.948, 5.551, 19.343], [-1.536, 3.846, 19.429], [1.09, 2.577, 20.044], [3.088, 4.312, 20.566], [-0.168, 7.138, 21.265], [-2.581, 5.73, 21.034], [-0.188, 4.245, 21.496]]}, "structure_relaxed_in_r2scan": {"lattice_angstrom": [[4.858, 2.805, 0.0], [-3.239, 5.61, 0.0], [-0.256, 0.581, 37.219]], "species": ["Ga", "Ga", "Pt", "Ga", "Pt", "Pt", "Pt", "Zn", "Ga", "Zn", "Zn", "O", "O", "O", "Zn", "O", "Zn", "Zn", "O", "Zn", "O", "O", "O", "Zn", "Zn", "Zn", "Zn", "Zn", "O", "O", "O", "O", "Zn", "Zn", "Zn", "Zn", "O", "O", "O", "O", "Zn", "Zn", "Zn", "Zn", "O", "O", "O", "O", "Zn", "Zn", "Zn", "Zn", "O", "O", "O", "O", "Zn", "Zn", "Zn", "Zn", "O", "O", "O", "O", "Zn", "Zn", "Zn", "Zn", "O", "O", "O", "O", "Zn", "Zn", "Zn", "Zn", "O", "O", "O", "O", "Ga", "Ga", "Pt", "Pt", "Ga", "Pt", "Pt", "Pt", "Ga", "Pt", "Ga", "Ga", "Pt", "Pt", "Pt", "Pt", "Ga", "Pt", "Ga", "Ga", "Pt", "Pt", "Pt", "Pt"], "cartesian_positions_angstrom": [[2.277, 5.462, -15.188], [-0.153, 1.279, -14.6], [2.033, 2.541, -14.214], [-1.032, 5.735, -13.69], [1.522, 7.576, -13.264], [1.137, 4.835, -12.958], [-1.026, 3.188, -13.153], [3.216, 3.679, -12.318], [-3.14, 5.445, -10.855], [0.011, 5.626, -10.836], [-1.717, 2.87, -10.721], [3.458, 3.688, -10.189], [-1.71, 6.57, -10.303], [1.579, 6.606, -9.954], [0.995, 2.755, -11.313], [-0.094, 3.803, -10.011], [1.608, 6.561, -7.981], [-1.632, 6.595, -8.248], [1.64, 2.816, -7.537], [-0.004, 3.754, -8.082], [3.23, 5.577, -7.497], [1.643, 8.467, -7.518], [-0.059, 5.648, -7.504], [3.245, 3.728, -8.21], [-1.617, 2.796, -5.517], [-0.022, 5.624, -5.521], [0.005, 0.026, -5.538], [1.628, 2.81, -5.553], [1.617, 6.558, -4.922], [1.612, 0.956, -4.898], [3.237, 3.738, -4.902], [0.005, 3.747, -4.918], [1.619, 6.545, -2.929], [1.619, 0.935, -2.929], [3.239, 3.74, -2.929], [0.0, 3.74, -2.929], [-1.619, 2.805, -2.296], [0.0, 5.61, -2.296], [0.0, 0.0, -2.296], [1.619, 2.805, -2.296], [-1.619, 2.805, -0.316], [0.0, 5.61, -0.316], [0.0, 0.0, -0.316], [1.619, 2.805, -0.316], [1.619, 6.545, 0.316], [1.619, 0.935, 0.316], [3.239, 3.74, 0.316], [0.0, 3.74, 0.316], [1.619, 6.545, 2.296], [1.619, 0.935, 2.296], [3.239, 3.74, 2.296], [0.0, 3.74, 2.296], [-1.619, 2.805, 2.929], [0.0, 5.61, 2.929], [0.0, 0.0, 2.929], [1.619, 2.805, 2.929], [-1.623, 2.814, 4.909], [0.004, 5.618, 4.903], [0.004, 0.007, 4.916], [1.625, 2.803, 4.91], [1.617, 6.55, 5.54], [1.628, 0.935, 5.541], [3.24, 3.75, 5.526], [0.005, 3.748, 5.516], [0.018, 3.76, 7.487], [3.234, 3.762, 7.508], [1.604, 6.556, 7.525], [-1.601, 6.535, 7.528], [4.85, 2.819, 8.11], [1.617, 2.81, 8.112], [-1.605, 2.842, 8.114], [0.013, 5.599, 8.196], [3.295, 5.63, 10.073], [-0.021, 0.115, 10.095], [1.672, 2.757, 10.095], [-0.041, 5.586, 10.195], [-1.627, 6.537, 10.708], [3.204, 3.799, 10.632], [1.635, 6.59, 10.673], [0.049, 3.704, 10.869], [1.863, 6.748, 12.513], [0.419, 3.413, 12.754], [2.877, 4.187, 12.95], [0.657, 0.763, 13.201], [2.8, 1.842, 13.729], [0.886, 5.412, 14.389], [-1.424, 3.934, 14.361], [0.613, 2.49, 15.457], [3.008, 4.307, 15.452], [-0.072, 7.346, 16.216], [-2.673, 5.671, 15.725], [-0.052, 4.727, 16.734], [2.324, 6.289, 16.963], [1.906, 3.51, 17.77], [-0.487, 1.977, 18.012], [-1.555, 6.031, 18.298], [3.983, 2.355, 18.851], [0.928, 5.512, 19.353], [-1.59, 3.783, 19.347], [1.114, 2.524, 20.003], [3.06, 4.244, 20.544], [-0.111, 7.089, 21.37], [-2.564, 5.758, 21.016], [-0.302, 4.168, 21.435]]}}], "notes_on_the_results": {"notes": ["at electron barriers under 0.37 eV the Fermi level is inside r²SCAN's own conduction band, whose electrons may hold the barrier up", "the search could add or remove atoms at the chemical potentials given, as if from a reservoir, and the interface energy includes what that gained; had the two crystals been their only source, with pure elements left over, the same cells would give 1.28 J/m², or less if those elements reacted in turn"]}, "run_times": ["structure search with the learned potential PET-MAD (104 atoms): 612 s on 16 vCPUs (AMD EPYC).", "r²SCAN relaxation in our DFT code (104 atoms): 127 s on 16 vCPUs (Intel Xeon).", "r²SCAN single point in our DFT code (104 atoms): 459 s on 16 vCPUs (Intel Xeon)."]}